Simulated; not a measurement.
{"formula": "KRuIO6", "space_group": "P312", "property": "electric field gradients and quadrupole couplings", "method": {"name": "r²SCAN", "program": "dft", "known_error": "In our tests on 74 crystals, none a known magnet or with a U, 83 quadrupole couplings lay typically 10% from the measured ones, but small ones can be far off, and in four salts with nearly degenerate d orbitals Fe's Mössbauer splittings were mostly 1.6 to 3 times too large."}, "notes": ["The gradients are for atoms at rest. Vzz is the tensor's principal value of largest size. A coupling is the size of eQVzz/h, for the isotope's tabulated quadrupole moment Q (Stone, IAEA, INDC(NDS)-0833, 2021).", "Spin–orbit coupling is left out, which can move the gradients at and beside I. In our tests it moved some heavy elements' by next to nothing, and Bi's in Bi₂Se₃ by over half.", "The gradients are those of the magnetic state, whose order, uneven filling of the orbitals or slight distortion can give a site a gradient or an asymmetry that the structure's symmetry forbids. Where it makes a site's atoms differ, the largest is given. An NQR line leaves out the hyperfine field of that order, which would split it.", "The remaining notes are on the crystal's structure and ground state.", "The magnetic orders were compared without spin–orbit coupling, which is strong on Ru, and can change which is lowest.", "r²SCAN can choose the wrong magnetic order, or give one to a crystal that really has none."], "caution": "The crystal's structure or ground state is in some doubt; see the notes after the results.", "structure": {"cell": {"a": 5.208, "c": 5.953}, "sites": [["K", "1a", 0, 0, 0], ["Ru", "1d", "1/3", "2/3", 0.5], ["I", "1f", "2/3", "1/3", 0.5], ["O", "6l", 0.3895, 0.0092, 0.6831]], "relaxed_in": "r²SCAN", "starting_structure": "a calculated one from the Alexandria database"}, "values": {"sites": {"K": {"Vzz_1e21_V_per_m2": -1.87, "asymmetry": 0.0, "isotope": "39K", "quadrupole_coupling_size_MHz": 2.73, "highest_NQR_line_MHz": 1.36}, "Ru": {"Vzz_1e21_V_per_m2": -14.7, "asymmetry": 0.0, "isotope": "101Ru", "quadrupole_coupling_size_MHz": 163, "highest_NQR_line_MHz": 49.0}, "I": {"Vzz_1e21_V_per_m2": 7.21, "asymmetry": 0.0, "Vzz_axis": "along c", "isotope": "127I", "quadrupole_coupling_size_MHz": 120, "highest_NQR_line_MHz": 36.0}, "O": {"Vzz_1e21_V_per_m2": 12.0, "asymmetry": 0.72, "isotope": "17O", "quadrupole_coupling_size_MHz": 7.42, "highest_NQR_line_MHz": 2.06}}}, "ground_state": {"method": "r²SCAN", "program": "dft", "energy_above_hull_meV_per_atom": 21, "magnetic_order": "ferromagnetic", "kind_of_order_is_decided_in_this_method": false}, "notes_on_the_results": {"notes": ["By Löwdin's projections, I's p orbital along the axis of Vzz holds 0.81 electrons, and the two across it 0.85 each on average. These counts move charge from anions to cations, so they compare only between sites with like neighbours, and to about 0.03 electron. In our tests an imbalance of under 0.2 electron followed the gradient poorly.", "The remaining notes are on the crystal's structure and ground state.", "The magnetic order is undecided, since the lowest states are too close to rank with confidence.", "Without a U, the gap in r²SCAN of a compound with moments on an open d shell can be several times too narrow."]}, "run_times": {"this_property": ["r²SCAN single point with electric field gradients (9 atoms, 392 k-points, spin-polarised): 55 s on 4 vCPUs (Intel Xeon).", "r²SCAN single point (9 atoms, 392 k-points, spin-polarised): 1.9 min on 4 vCPUs (Intel Xeon).", "Together these used 11 vCPU-minutes."]}}